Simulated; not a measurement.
{"formula": "RbAg(HF2)2", "space_group": "I222", "property": "band gap", "method": {"name": "HSE06, without phonons or spin–orbit coupling, but for the values that name the coupling", "program": "dft"}, "notes": ["Coordinates of k are in the reciprocal axes of the conventional cell."], "structure": {"cell": {"a": 5.273, "b": 6.033, "c": 7.045}, "sites": [["Rb", "2a", 0, 0, 0], ["Ag", "2c", 0, 0, 0.5], ["H", "4j", 0, 0.5, 0.2008], ["F", "8k", 0.1665, 0.38, 0.7977]], "relaxed_in": "r²SCAN", "starting_structure": "a calculated one from the Alexandria database"}, "values": {"band_gap_eV": 4.72, "gap_type": "indirect", "valence_top_at": "zone-boundary point k = (0, 0, 1)", "conduction_bottom_at": "Γ", "least_direct_gap_eV": 4.97, "least_direct_gap_at": "Γ", "band_gap_with_spin_orbit_eV": 4.66}, "ground_state": {"method": "r²SCAN", "program": "dft", "energy_above_hull_meV_per_atom": 36, "band_gap_eV": 3.17, "magnetic_order": "none"}, "notes_on_the_results": {"notes": ["The gap with spin–orbit coupling is HSE06's, less the 0.06 eV that the coupling takes from the gap in r²SCAN on this structure."], "on_the_method": {"known_error": "In our tests on ten ionic halides to which it gave 4 to 6 eV, HSE06 was 1.1 to 2.6 eV narrower than the measured band gap."}}, "run_times": {"this_property": ["HSE06 single point with band energies (8 atoms, 45 k-points, bands at 5 k-points): 9 s on 16 vCPUs (Intel Xeon).", "r²SCAN+SOC single point with band energies (8 atoms, 96 k-points, with a search for the band edges over many further k-points): 13 s on 16 vCPUs (AMD EPYC).", "Together these used 5.9 vCPU-minutes.", "Of these, the runs added for a study of the band edges with spin–orbit coupling (methods run: r²SCAN+SOC) used 3.5 vCPU-minutes.", "A calculation may also rest on runs that weren't added for it."]}}